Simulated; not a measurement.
{"formula": "Eu4MgTi3O12", "space_group": "P-1", "property": "band gap", "method": {"name": "HSE06, without phonons or spin–orbit coupling", "program": "dft", "known_error": "We have no test on trivalent europium, whose empty 4f level may set the gap, and in our tests on three chalcogenides of divalent europium, whose gaps start from 4f levels, HSE06 was 1 to 1.5 eV narrower than the measured gap."}, "notes": ["The least direct gap is taken within one spin.", "HSE06 with spin–orbit coupling isn't set up here for magnets.", "Spin–orbit coupling, which is left out, splits a partly filled f shell, and may change this gap markedly.", "Coordinates of k are in the reciprocal axes of the conventional cell.", "The remaining notes are on the crystal's structure and ground state.", "r²SCAN can make the volume of a compound of divalent Eu 5% too small. It also binds trivalent Eu too weakly, by about 0.6 eV for each Eu atom beyond its usual error, in our test against measurement.", "r²SCAN can choose the wrong magnetic order in a metal."], "caution": "The crystal's structure or ground state is in some doubt; see the notes after the results.", "structure": {"cell": {"a": 5.469, "b": 5.529, "c": 7.772, "alpha": 89.98, "beta": 89.94, "gamma": 89.91}, "sites": [["Eu", "2i", 0.0083, 0.5402, 0.7593], ["Eu", "2i", 0.4954, 0.0342, 0.7586], ["Mg", "1a", 0, 0, 0], ["Ti", "1b", 0, 0, 0.5], ["Ti", "1e", 0.5, 0.5, 0], ["Ti", "1h", 0.5, 0.5, 0.5], ["O", "2i", 0.0719, 0.0167, 0.2604], ["O", "2i", 0.2177, 0.2981, 0.9643], ["O", "2i", 0.2157, 0.2886, 0.5394], ["O", "2i", 0.2883, 0.7847, 0.5386], ["O", "2i", 0.2984, 0.783, 0.9638], ["O", "2i", 0.428, 0.5151, 0.2541]], "relaxed_in": "r²SCAN", "starting_structure": "a guess, made by putting other elements into another crystal's structure, and relaxing or resizing it with learned potentials"}, "values": {"band_gap_eV": 0.14, "gap_type": "indirect", "valence_top_at": "zone-boundary point k = (0, 0, 0.5)", "conduction_bottom_at": "zone-boundary point k = (0.5, 0.5, 0.5)", "least_direct_gap_eV": 0.22, "least_direct_gap_at": "zone-boundary point k = (0, 0, 0.5)", "band_gap_with_spin_orbit_eV": null}, "ground_state": {"method": "r²SCAN", "program": "dft", "energy_above_hull_meV_per_atom": 0, "band_gap_eV": 0.0, "magnetic_order": "ferromagnetic", "kind_of_order_is_decided_in_this_method": false}, "notes_on_the_results": {"notes": ["Both edges belong to the majority spin.", "The remaining notes are on the crystal's structure and ground state.", "Its Eu has a moment of about 6 μB, which marks it as trivalent, or nearly so. The real trivalent ion has no moment in its ground state, since its orbital moment, which is left out here, cancels its spin. r²SCAN also puts its one empty majority-spin 4f level at or just above the Fermi level, which closes any real gap or makes it far too narrow.", "The magnetic order is undecided, since the lowest states are too close to rank with confidence.", "r²SCAN puts europium's filled 4f states too high, which often closes a gap, and then makes its magnetic order unreliable. In that functional the crystal's electrons nearly fill whole bands, so the real one may well be a semiconductor."]}, "run_times": {"this_property": ["HSE06 single point with band energies, 3 runs (20 atoms, 64 k-points, spin-polarised): from 35 min to 62 min (both of those: bands at 6 k-points) on 16 vCPUs, summing to 2.3 h.", "PBEsol+U single point, 2 runs (20 atoms, 12 k-points, spin-polarised): 42 to 53 s each on 4 vCPUs (Intel Xeon).", "PBEsol+U search for the lowest filling of the orbitals (20 atoms, 12 k-points, spin-polarised, light settings): 2.3 min on 4 vCPUs (Intel Xeon).", "Together these used 37 vCPU-hours."]}}